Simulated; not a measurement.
{"series": "Ions by the loss of H from the benzenes PhX, in the gas", "what_changes": "the group X", "about": "These values are gathered from the members' own records, and the series may have further members that aren't given here. A pair of members is compared in the methods that have both. The methods disagree on it if two put it in opposite orders, each by more than any stated margin, and it's otherwise too close to tell if one is within that margin. Signs are counted likewise. A percentage is null where the mean size is within the margin. Agreement between methods doesn't show that they're right.", "quantities": [{"quantity": "the threshold at 0 K of dissociative attachment, with the electron on what is lost, in eV", "methods_and_checks": ["A threshold is the least energy that an electron has to bring for the parts at rest, with no barrier or resonance calculated, and a negative one means that the step gives out energy. Single points in PySCF, in a triple-zeta basis with diffuse functions (quadruple zeta for CCSD(T)), on ωB97X-D3(BJ) structures, with a shared spin–orbit shift and, unless the value is vertical, zero-point energy. A member may never have been made. Each ion has the lowest form that any start reached. Other isomers weren't searched for, and may lie lower. Thresholds of attachment aren't checked against measurements."], "members": [{"member": "e⁻ + C6H6 → Ph + H⁻", "ωB97M-V": 4.07, "PBE0-D3(BJ)": 4.07, "r²SCAN-D4": 3.88, "B2GP-PLYP-D3(BJ)": 4.27, "CCSD(T)": 4.08}, {"member": "e⁻ + toluene → C7H7 (SMILES Cc1[c]cccc1) + H⁻", "ωB97M-V": 4.06, "PBE0-D3(BJ)": 4.06, "r²SCAN-D4": 3.88, "B2GP-PLYP-D3(BJ)": 4.26, "CCSD(T)": 4.07}, {"member": "e⁻ + toluene → CH2Ph + H⁻", "note": "In the reference determinant of B2GP-PLYP-D3(BJ), CH2Ph is a mixture of spins (⟨S²⟩ is 0.95, against 0.75 for a pure doublet), which makes B2GP-PLYP-D3(BJ) less sure.", "ωB97M-V": 3.07, "PBE0-D3(BJ)": 3.09, "r²SCAN-D4": 2.9, "B2GP-PLYP-D3(BJ)": 3.38, "CCSD(T)": 3.13}, {"member": "e⁻ + PhEt → C8H9 (SMILES C[CH]c1ccccc1) + H⁻", "note": "In the reference determinant of B2GP-PLYP-D3(BJ), C8H9 (SMILES C[CH]c1ccccc1) is a mixture of spins (⟨S²⟩ is 0.94, against 0.75 for a pure doublet), which makes B2GP-PLYP-D3(BJ) less sure.", "ωB97M-V": 2.94, "PBE0-D3(BJ)": 2.93, "r²SCAN-D4": 2.75, "B2GP-PLYP-D3(BJ)": 3.26, "CCSD(T)": 3.02}, {"member": "e⁻ + styrene → C8H7 (SMILES [CH]=Cc1ccccc1) + H⁻", "ωB97M-V": 3.97, "PBE0-D3(BJ)": 4.0, "r²SCAN-D4": 3.82, "B2GP-PLYP-D3(BJ)": 4.21, "CCSD(T)": 4.0}, {"member": "e⁻ + PhCF3 → C7H4F3 (SMILES FC(F)(F)c1[c]cccc1) + H⁻", "ωB97M-V": 4.13, "PBE0-D3(BJ)": 4.13, "r²SCAN-D4": 3.94, "B2GP-PLYP-D3(BJ)": 4.34, "CCSD(T)": 4.14}, {"member": "e⁻ + PhCN → C7H4N (SMILES N#Cc1[c]cccc1) + H⁻", "ωB97M-V": 4.12, "PBE0-D3(BJ)": 4.13, "r²SCAN-D4": 3.95, "B2GP-PLYP-D3(BJ)": 4.33, "CCSD(T)": 4.15}, {"member": "e⁻ + PhCHO → C7H5O (SMILES O=[C]c1ccccc1) + H⁻", "ωB97M-V": 3.08, "PBE0-D3(BJ)": 3.15, "r²SCAN-D4": 3.01, "B2GP-PLYP-D3(BJ)": 3.25, "CCSD(T)": 3.13}, {"member": "e⁻ + PhCOOH → C7H5O2 (SMILES [O]C(=O)c1ccccc1) + H⁻", "ωB97M-V": 3.93, "PBE0-D3(BJ)": 3.85, "r²SCAN-D4": 3.57, "B2GP-PLYP-D3(BJ)": 4.02, "CCSD(T)": 3.95}, {"member": "e⁻ + aniline → C6H6N (SMILES [NH]c1ccccc1) + H⁻", "note": "In the reference determinant of B2GP-PLYP-D3(BJ), C6H6N (SMILES [NH]c1ccccc1) is a mixture of spins (⟨S²⟩ is 0.98, against 0.75 for a pure doublet), which makes B2GP-PLYP-D3(BJ) less sure.", "ωB97M-V": 3.13, "PBE0-D3(BJ)": 3.2, "r²SCAN-D4": 3.03, "B2GP-PLYP-D3(BJ)": 3.48, "CCSD(T)": 3.16}, {"member": "e⁻ + PhNHMe → C7H8N (SMILES C[N]c1ccccc1) + H⁻", "note": "In the reference determinant of B2GP-PLYP-D3(BJ), C7H8N (SMILES C[N]c1ccccc1) is a mixture of spins (⟨S²⟩ is 0.97, against 0.75 for a pure doublet), which makes B2GP-PLYP-D3(BJ) less sure.", "ωB97M-V": 3.01, "PBE0-D3(BJ)": 3.07, "r²SCAN-D4": 2.88, "B2GP-PLYP-D3(BJ)": 3.35, "CCSD(T)": 3.05}, {"member": "e⁻ + PhNMe2 → C8H10N (SMILES [CH2]N(C)c1ccccc1) + H⁻", "ωB97M-V": 3.04, "PBE0-D3(BJ)": 3.08, "r²SCAN-D4": 2.93, "B2GP-PLYP-D3(BJ)": 3.25, "CCSD(T)": 3.11}, {"member": "e⁻ + PhNO2 → C6H4NO2 (SMILES O=[N+]([O-])c1[c]cccc1) + H⁻", "ωB97M-V": 4.19, "PBE0-D3(BJ)": 4.19, "r²SCAN-D4": 4.0, "B2GP-PLYP-D3(BJ)": 4.4, "CCSD(T)": 4.2}, {"member": "e⁻ + phenol → C6H5O (SMILES Oc1[c]cccc1) + H⁻", "ωB97M-V": 4.07, "PBE0-D3(BJ)": 4.07, "r²SCAN-D4": 3.89, "B2GP-PLYP-D3(BJ)": 4.26, "CCSD(T)": 4.1}, {"member": "e⁻ + phenol → OPh + H⁻", "note": "In the reference determinant of B2GP-PLYP-D3(BJ), OPh is a mixture of spins (⟨S²⟩ is 0.97, against 0.75 for a pure doublet), which makes B2GP-PLYP-D3(BJ) less sure.", "ωB97M-V": 2.9, "PBE0-D3(BJ)": 2.97, "r²SCAN-D4": 2.82, "B2GP-PLYP-D3(BJ)": 3.26, "CCSD(T)": 3.01}, {"member": "e⁻ + PhOMe → C7H7O (SMILES [CH2]Oc1ccccc1) + H⁻", "ωB97M-V": 3.36, "PBE0-D3(BJ)": 3.39, "r²SCAN-D4": 3.25, "B2GP-PLYP-D3(BJ)": 3.54, "CCSD(T)": 3.42}, {"member": "e⁻ + PhSH → C6H5S (SMILES [S]c1ccccc1) + H⁻", "ωB97M-V": 2.62, "PBE0-D3(BJ)": 2.68, "r²SCAN-D4": 2.59, "B2GP-PLYP-D3(BJ)": 2.86, "CCSD(T)": 2.69}, {"member": "e⁻ + C6H5F → C6H4F (SMILES Fc1[c]cccc1) + H⁻", "ωB97M-V": 4.18, "PBE0-D3(BJ)": 4.18, "r²SCAN-D4": 4.0, "B2GP-PLYP-D3(BJ)": 4.39, "CCSD(T)": 4.19}, {"member": "e⁻ + C6H5Cl → C6H4Cl (SMILES Clc1[c]cccc1) + H⁻", "ωB97M-V": 4.15, "PBE0-D3(BJ)": 4.15, "r²SCAN-D4": 3.96, "B2GP-PLYP-D3(BJ)": 4.35, "CCSD(T)": 4.16}, {"member": "e⁻ + C6H5Br → C6H4Br (SMILES Brc1[c]cccc1) + H⁻", "ωB97M-V": 4.12, "PBE0-D3(BJ)": 4.13, "r²SCAN-D4": 3.94, "B2GP-PLYP-D3(BJ)": 4.33, "CCSD(T)": 4.14}, {"member": "e⁻ + C6H5I → C6H4I (SMILES Ic1[c]cccc1) + H⁻", "ωB97M-V": 4.09, "PBE0-D3(BJ)": 4.09, "r²SCAN-D4": 3.9, "B2GP-PLYP-D3(BJ)": 4.29, "CCSD(T)": 4.1}], "agreement": {"margin": 0.05, "all methods": {"on_each_member's_sign": {"agree": 21, "disagree": 0}, "on_each_pair's_order": {"agree": 164, "disagree": 3, "too_close_to_tell": 43}}, "PBE0-D3(BJ) against ωB97M-V": {"on_each_member's_sign": {"agree": 21, "disagree": 0}, "on_each_pair's_order": {"agree": 177, "disagree": 0, "too_close_to_tell": 33}, "mean_difference": 0.0181, "mean_absolute_difference_as_percent_of_the_mean_size": 0.7, "mean_absolute_difference_in_changes_between_members_as_percent_of_their_mean_size": 6.2}, "r²SCAN-D4 against ωB97M-V": {"on_each_member's_sign": {"agree": 21, "disagree": 0}, "on_each_pair's_order": {"agree": 176, "disagree": 0, "too_close_to_tell": 34}, "mean_difference": -0.159, "mean_absolute_difference_as_percent_of_the_mean_size": 4.4, "mean_absolute_difference_in_changes_between_members_as_percent_of_their_mean_size": 11.0}, "B2GP-PLYP-D3(BJ) against ωB97M-V": {"on_each_member's_sign": {"agree": 21, "disagree": 0}, "on_each_pair's_order": {"agree": 172, "disagree": 1, "too_close_to_tell": 37}, "mean_difference": 0.231, "mean_absolute_difference_as_percent_of_the_mean_size": 6.4, "mean_absolute_difference_in_changes_between_members_as_percent_of_their_mean_size": 11.7}, "CCSD(T) against ωB97M-V": {"on_each_member's_sign": {"agree": 21, "disagree": 0}, "on_each_pair's_order": {"agree": 172, "disagree": 0, "too_close_to_tell": 38}, "mean_difference": 0.0367, "mean_absolute_difference_as_percent_of_the_mean_size": 1.0, "mean_absolute_difference_in_changes_between_members_as_percent_of_their_mean_size": 5.1}}}, {"quantity": "the threshold at 0 K of dissociative ionisation, in eV", "methods_and_checks": ["A threshold is the least energy that an electron has to bring for the parts at rest, with no barrier or resonance calculated, and a negative one means that the step gives out energy. Single points in PySCF, in a triple-zeta basis with diffuse functions (quadruple zeta for CCSD(T)), on ωB97X-D3(BJ) structures, with a shared spin–orbit shift and, unless the value is vertical, zero-point energy. A member may never have been made. Each ion has the lowest form that any start reached. Other isomers weren't searched for, and may lie lower. The check that follows covers only the members that are marked as within it. On 16 measured thresholds of dissociative ionisation (of halomethanes, three hydrides and three carbonyls), ωB97M-V is off by a mean of 0.25 eV (2.1%), which passes the limit of 3% that was set beforehand, as do its trends."], "members": [{"member": "e⁻ + C6H6 → Ph⁺ + H + 2 e⁻", "note": "It's within the check.", "ωB97M-V": 12.91, "PBE0-D3(BJ)": 12.9, "r²SCAN-D4": 12.8, "B2GP-PLYP-D3(BJ)": 12.94, "CCSD(T)": 13.03}, {"member": "e⁻ + toluene → C7H7⁺ (from the SMILES Cc1[c]cccc1) + H + 2 e⁻", "note": "It's within the check.", "ωB97M-V": 12.65, "PBE0-D3(BJ)": 12.62, "r²SCAN-D4": 12.52, "B2GP-PLYP-D3(BJ)": 12.66, "CCSD(T)": 12.77}, {"member": "e⁻ + toluene → CH2Ph⁺ + H + 2 e⁻", "note": "It's within the check.", "ωB97M-V": 11.0, "PBE0-D3(BJ)": 10.94, "r²SCAN-D4": 10.93, "B2GP-PLYP-D3(BJ)": 10.88, "CCSD(T)": 11.05}, {"member": "e⁻ + PhEt → C8H9⁺ (from the SMILES C[CH]c1ccccc1) + H + 2 e⁻", "note": "It's within the check.", "ωB97M-V": 10.43, "PBE0-D3(BJ)": 10.32, "r²SCAN-D4": 10.28, "B2GP-PLYP-D3(BJ)": 10.33, "CCSD(T)": 10.55}, {"member": "e⁻ + styrene → C8H7⁺ (from the SMILES [CH]=Cc1ccccc1) (rearranged) + H + 2 e⁻", "note": "C8H7⁺ (from the SMILES [CH]=Cc1ccccc1) has 1 stretched or broken C–H bond (2.07 Å) and 1 new C–H contact at a bonding distance (1.10 Å). So this value isn't comparable with an intact ion's.", "ωB97M-V": 10.99, "PBE0-D3(BJ)": 10.94, "r²SCAN-D4": 10.89, "B2GP-PLYP-D3(BJ)": 10.94, "CCSD(T)": 11.16}, {"member": "e⁻ + PhCF3 → C7H4F3⁺ (from the SMILES FC(F)(F)c1[c]cccc1) + H + 2 e⁻", "note": "It's within the check.", "ωB97M-V": 13.53, "PBE0-D3(BJ)": 13.49, "r²SCAN-D4": 13.38, "B2GP-PLYP-D3(BJ)": 13.56, "CCSD(T)": 13.65}, {"member": "e⁻ + PhCN → C7H4N⁺ (from the SMILES N#Cc1[c]cccc1) + H + 2 e⁻", "note": "It's within the check.", "ωB97M-V": 13.79, "PBE0-D3(BJ)": 13.77, "r²SCAN-D4": 13.67, "B2GP-PLYP-D3(BJ)": 13.8, "CCSD(T)": 13.91}, {"member": "e⁻ + PhCOOH → C7H5O2⁺ (from the SMILES [O]C(=O)c1ccccc1) (rearranged) + H + 2 e⁻", "note": "C7H5O2⁺ (from the SMILES [O]C(=O)c1ccccc1) has 1 stretched or broken C–C bond (2.41 Å) and 1 new O–C contact at a bonding distance (1.54 Å). So this value isn't comparable with an intact ion's.", "ωB97M-V": 11.99, "PBE0-D3(BJ)": 12.01, "r²SCAN-D4": 11.95, "B2GP-PLYP-D3(BJ)": 11.93, "CCSD(T)": 12.1}, {"member": "e⁻ + aniline → C6H6N⁺ (from the SMILES [NH]c1ccccc1) + H + 2 e⁻", "note": "It's within the check.", "ωB97M-V": 11.85, "PBE0-D3(BJ)": 11.87, "r²SCAN-D4": 11.85, "B2GP-PLYP-D3(BJ)": 11.77, "CCSD(T)": 11.84}, {"member": "e⁻ + PhNHMe → C7H8N⁺ (from the SMILES C[N]c1ccccc1) + H + 2 e⁻", "note": "It's within the check.", "ωB97M-V": 11.38, "PBE0-D3(BJ)": 11.31, "r²SCAN-D4": 11.25, "B2GP-PLYP-D3(BJ)": 11.28, "CCSD(T)": 11.41}, {"member": "e⁻ + PhNMe2 → C8H10N⁺ (from the SMILES [CH2]N(C)c1ccccc1) + H + 2 e⁻", "note": "It's within the check.", "ωB97M-V": 9.39, "PBE0-D3(BJ)": 9.4, "r²SCAN-D4": 9.41, "B2GP-PLYP-D3(BJ)": 9.29, "CCSD(T)": 9.37}, {"member": "e⁻ + PhNO2 → C6H4NO2⁺ (from the SMILES O=[N+]([O-])c1[c]cccc1) (rearranged) + H + 2 e⁻", "note": "C6H4NO2⁺ (from the SMILES O=[N+]([O-])c1[c]cccc1) has 1 new O–C contact at a bonding distance (1.44 Å). So this value isn't comparable with an intact ion's.", "ωB97M-V": 12.47, "PBE0-D3(BJ)": 12.31, "r²SCAN-D4": 12.28, "B2GP-PLYP-D3(BJ)": 12.49, "CCSD(T)": 12.54}, {"member": "e⁻ + phenol → C6H5O⁺ (from the SMILES Oc1[c]cccc1) + H + 2 e⁻", "note": "It's within the check.", "ωB97M-V": 13.24, "PBE0-D3(BJ)": 13.04, "r²SCAN-D4": 12.92, "B2GP-PLYP-D3(BJ)": 13.29, "CCSD(T)": 13.41}, {"member": "e⁻ + phenol → OPh⁺ + H + 2 e⁻", "note": "It's within the check.", "ωB97M-V": 12.23, "PBE0-D3(BJ)": 12.26, "r²SCAN-D4": 12.26, "B2GP-PLYP-D3(BJ)": 12.16, "CCSD(T)": 12.26}, {"member": "e⁻ + PhOMe → C7H7O⁺ (from the SMILES [CH2]Oc1ccccc1) + H + 2 e⁻", "note": "It's within the check.", "ωB97M-V": 10.98, "PBE0-D3(BJ)": 10.95, "r²SCAN-D4": 10.94, "B2GP-PLYP-D3(BJ)": 10.91, "CCSD(T)": 11.02}, {"member": "e⁻ + PhSH → C6H5S⁺ (from the SMILES [S]c1ccccc1) + H + 2 e⁻", "note": "The methods disagree on the spin of C6H5S⁺ (from the SMILES [S]c1ccccc1): the triplet is lower in PBE0-D3(BJ) and r²SCAN-D4, by up to 0.07 eV. The relaxed C6H5S⁺ (from the SMILES [S]c1ccccc1) is taken as the singlet in every method. In the reference determinant of CCSD(T), C6H5S⁺ (from the SMILES [S]c1ccccc1) is a mixture of spins (⟨S²⟩ is 0.48, against 0.00 for a pure singlet), which makes CCSD(T) less sure.", "ωB97M-V": 11.79, "PBE0-D3(BJ)": 11.67, "r²SCAN-D4": 11.65, "B2GP-PLYP-D3(BJ)": 11.67, "CCSD(T)": 11.82}, {"member": "e⁻ + C6H5F → C6H4F⁺ (from the SMILES Fc1[c]cccc1) + H + 2 e⁻", "note": "It's within the check.", "ωB97M-V": 13.8, "PBE0-D3(BJ)": 13.76, "r²SCAN-D4": 13.67, "B2GP-PLYP-D3(BJ)": 13.83, "CCSD(T)": 13.92}, {"member": "e⁻ + C6H5Cl → C6H4Cl⁺ (from the SMILES Clc1[c]cccc1) + H + 2 e⁻", "note": "It's within the check.", "ωB97M-V": 13.44, "PBE0-D3(BJ)": 13.42, "r²SCAN-D4": 13.33, "B2GP-PLYP-D3(BJ)": 13.47, "CCSD(T)": 13.56}, {"member": "e⁻ + C6H5Br → C6H4Br⁺ (from the SMILES Brc1[c]cccc1) + H + 2 e⁻", "note": "It's within the check.", "ωB97M-V": 13.3, "PBE0-D3(BJ)": 13.29, "r²SCAN-D4": 13.21, "B2GP-PLYP-D3(BJ)": 13.32, "CCSD(T)": 13.42}, {"member": "e⁻ + C6H5I → C6H4I⁺ (from the SMILES Ic1[c]cccc1) + H + 2 e⁻", "note": "It's within the check.", "ωB97M-V": 13.03, "PBE0-D3(BJ)": 13.03, "r²SCAN-D4": 12.95, "B2GP-PLYP-D3(BJ)": 13.04, "CCSD(T)": 13.14}], "agreement": {"margin": 0.05, "all methods": {"on_each_member's_sign": {"agree": 20, "disagree": 0}, "on_each_pair's_order": {"agree": 181, "disagree": 0, "too_close_to_tell": 9}}, "PBE0-D3(BJ) against ωB97M-V": {"on_each_member's_sign": {"agree": 20, "disagree": 0}, "on_each_pair's_order": {"agree": 184, "disagree": 0, "too_close_to_tell": 6}, "mean_difference": -0.0445, "mean_absolute_difference_as_percent_of_the_mean_size": 0.4, "mean_absolute_difference_in_changes_between_members_as_percent_of_their_mean_size": 4.7}, "r²SCAN-D4 against ωB97M-V": {"on_each_member's_sign": {"agree": 20, "disagree": 0}, "on_each_pair's_order": {"agree": 183, "disagree": 0, "too_close_to_tell": 7}, "mean_difference": -0.103, "mean_absolute_difference_as_percent_of_the_mean_size": 0.9, "mean_absolute_difference_in_changes_between_members_as_percent_of_their_mean_size": 6.0}, "B2GP-PLYP-D3(BJ) against ωB97M-V": {"on_each_member's_sign": {"agree": 20, "disagree": 0}, "on_each_pair's_order": {"agree": 185, "disagree": 0, "too_close_to_tell": 5}, "mean_difference": -0.0315, "mean_absolute_difference_as_percent_of_the_mean_size": 0.5, "mean_absolute_difference_in_changes_between_members_as_percent_of_their_mean_size": 4.8}, "CCSD(T) against ωB97M-V": {"on_each_member's_sign": {"agree": 20, "disagree": 0}, "on_each_pair's_order": {"agree": 184, "disagree": 0, "too_close_to_tell": 6}, "mean_difference": 0.087, "mean_absolute_difference_as_percent_of_the_mean_size": 0.7, "mean_absolute_difference_in_changes_between_members_as_percent_of_their_mean_size": 4.3}}}, {"quantity": "the threshold at 0 K of dissociative attachment, with the electron on what remains, in eV", "methods_and_checks": ["A threshold is the least energy that an electron has to bring for the parts at rest, with no barrier or resonance calculated, and a negative one means that the step gives out energy. Single points in PySCF, in a triple-zeta basis with diffuse functions (quadruple zeta for CCSD(T)), on ωB97X-D3(BJ) structures, with a shared spin–orbit shift and, unless the value is vertical, zero-point energy. A member may never have been made. Each ion has the lowest form that any start reached. Other isomers weren't searched for, and may lie lower. Thresholds of attachment aren't checked against measurements."], "members": [{"member": "e⁻ + C6H6 → Ph⁻ + H", "ωB97M-V": 3.71, "PBE0-D3(BJ)": 3.74, "r²SCAN-D4": 3.71, "B2GP-PLYP-D3(BJ)": 3.71, "CCSD(T)": 3.68}, {"member": "e⁻ + toluene → C7H7⁻ (from the SMILES Cc1[c]cccc1) + H", "ωB97M-V": 3.68, "PBE0-D3(BJ)": 3.72, "r²SCAN-D4": 3.68, "B2GP-PLYP-D3(BJ)": 3.69, "CCSD(T)": 3.65}, {"member": "e⁻ + toluene → CH2Ph⁻ + H", "ωB97M-V": 2.96, "PBE0-D3(BJ)": 2.85, "r²SCAN-D4": 2.79, "B2GP-PLYP-D3(BJ)": 2.91, "CCSD(T)": 2.94}, {"member": "e⁻ + PhEt → C8H9⁻ (from the SMILES C[CH]c1ccccc1) + H", "ωB97M-V": 2.95, "PBE0-D3(BJ)": 2.82, "r²SCAN-D4": 2.76, "B2GP-PLYP-D3(BJ)": 2.9, "CCSD(T)": 2.93}, {"member": "e⁻ + styrene → C8H7⁻ (from the SMILES [CH]=Cc1ccccc1) + H", "ωB97M-V": 3.46, "PBE0-D3(BJ)": 3.48, "r²SCAN-D4": 3.44, "B2GP-PLYP-D3(BJ)": 3.49, "CCSD(T)": 3.48}, {"member": "e⁻ + PhCF3 → C7H4F3⁻ (from the SMILES FC(F)(F)c1[c]cccc1) + H", "ωB97M-V": 3.09, "PBE0-D3(BJ)": 3.15, "r²SCAN-D4": 3.11, "B2GP-PLYP-D3(BJ)": 3.11, "CCSD(T)": 3.08}, {"member": "e⁻ + PhCN → C7H4N⁻ (from the SMILES N#Cc1[c]cccc1) + H", "ωB97M-V": 2.9, "PBE0-D3(BJ)": 2.94, "r²SCAN-D4": 2.92, "B2GP-PLYP-D3(BJ)": 2.93, "CCSD(T)": 2.92}, {"member": "e⁻ + PhCOOH → C7H5O2⁻ (from the SMILES [O]C(=O)c1ccccc1) + H", "ωB97M-V": 1.11, "PBE0-D3(BJ)": 1.08, "r²SCAN-D4": 1.05, "B2GP-PLYP-D3(BJ)": 1.03, "CCSD(T)": 1.07}, {"member": "e⁻ + aniline → C6H6N⁻ (from the SMILES [NH]c1ccccc1) + H", "ωB97M-V": 2.33, "PBE0-D3(BJ)": 2.28, "r²SCAN-D4": 2.2, "B2GP-PLYP-D3(BJ)": 2.26, "CCSD(T)": 2.26}, {"member": "e⁻ + PhNHMe → C7H8N⁻ (from the SMILES C[N]c1ccccc1) + H", "ωB97M-V": 2.25, "PBE0-D3(BJ)": 2.18, "r²SCAN-D4": 2.1, "B2GP-PLYP-D3(BJ)": 2.17, "CCSD(T)": 2.17}, {"member": "e⁻ + PhNMe2 → C8H10N⁻ (from the SMILES [CH2]N(C)c1ccccc1) + H", "ωB97M-V": 3.57, "PBE0-D3(BJ)": 3.55, "r²SCAN-D4": 3.49, "B2GP-PLYP-D3(BJ)": 3.57, "CCSD(T)": 3.55}, {"member": "e⁻ + PhNO2 → C6H4NO2⁻ (from the SMILES O=[N+]([O-])c1[c]cccc1) + H", "ωB97M-V": 2.83, "PBE0-D3(BJ)": 2.89, "r²SCAN-D4": 2.86, "B2GP-PLYP-D3(BJ)": 2.86, "CCSD(T)": 2.83}, {"member": "e⁻ + phenol → C6H5O⁻ (from the SMILES Oc1[c]cccc1) + H", "ωB97M-V": 3.11, "PBE0-D3(BJ)": 3.14, "r²SCAN-D4": 3.11, "B2GP-PLYP-D3(BJ)": 3.1, "CCSD(T)": 3.1}, {"member": "e⁻ + phenol → OPh⁻ + H", "ωB97M-V": 1.47, "PBE0-D3(BJ)": 1.39, "r²SCAN-D4": 1.34, "B2GP-PLYP-D3(BJ)": 1.37, "CCSD(T)": 1.45}, {"member": "e⁻ + PhOMe → C7H7O⁻ (from the SMILES [CH2]Oc1ccccc1) + H", "ωB97M-V": 3.58, "PBE0-D3(BJ)": 3.57, "r²SCAN-D4": 3.48, "B2GP-PLYP-D3(BJ)": 3.59, "CCSD(T)": 3.58}, {"member": "e⁻ + PhSH → C6H5S⁻ (from the SMILES [S]c1ccccc1) + H", "ωB97M-V": 1.09, "PBE0-D3(BJ)": 1.03, "r²SCAN-D4": 1.0, "B2GP-PLYP-D3(BJ)": 1.01, "CCSD(T)": 1.06}, {"member": "e⁻ + C6H5F → C6H4F⁻ (from the SMILES Fc1[c]cccc1) + H", "ωB97M-V": 3.17, "PBE0-D3(BJ)": 3.21, "r²SCAN-D4": 3.16, "B2GP-PLYP-D3(BJ)": 3.17, "CCSD(T)": 3.16}, {"member": "e⁻ + C6H5Cl → C6H4Cl⁻ (from the SMILES Clc1[c]cccc1) + H", "ωB97M-V": 3.13, "PBE0-D3(BJ)": 3.16, "r²SCAN-D4": 3.1, "B2GP-PLYP-D3(BJ)": 3.14, "CCSD(T)": 3.12}, {"member": "e⁻ + C6H5Br → C6H4Br⁻ (from the SMILES Brc1[c]cccc1) + H", "ωB97M-V": 3.05, "PBE0-D3(BJ)": 3.06, "r²SCAN-D4": 2.98, "B2GP-PLYP-D3(BJ)": 3.05, "CCSD(T)": 3.04}, {"member": "e⁻ + C6H5I → C6H4I⁻ (from the SMILES Ic1[c]cccc1) + H", "ωB97M-V": 3.0, "PBE0-D3(BJ)": 2.98, "r²SCAN-D4": 2.89, "B2GP-PLYP-D3(BJ)": 2.99, "CCSD(T)": 2.99}], "agreement": {"margin": 0.05, "all methods": {"on_each_member's_sign": {"agree": 20, "disagree": 0}, "on_each_pair's_order": {"agree": 166, "disagree": 3, "too_close_to_tell": 21}}, "PBE0-D3(BJ) against ωB97M-V": {"on_each_member's_sign": {"agree": 20, "disagree": 0}, "on_each_pair's_order": {"agree": 172, "disagree": 2, "too_close_to_tell": 16}, "mean_difference": -0.011, "mean_absolute_difference_as_percent_of_the_mean_size": 1.7, "mean_absolute_difference_in_changes_between_members_as_percent_of_their_mean_size": 7.7}, "r²SCAN-D4 against ωB97M-V": {"on_each_member's_sign": {"agree": 20, "disagree": 0}, "on_each_pair's_order": {"agree": 168, "disagree": 3, "too_close_to_tell": 19}, "mean_difference": -0.0635, "mean_absolute_difference_as_percent_of_the_mean_size": 2.5, "mean_absolute_difference_in_changes_between_members_as_percent_of_their_mean_size": 9.5}, "B2GP-PLYP-D3(BJ) against ωB97M-V": {"on_each_member's_sign": {"agree": 20, "disagree": 0}, "on_each_pair's_order": {"agree": 173, "disagree": 0, "too_close_to_tell": 17}, "mean_difference": -0.0195, "mean_absolute_difference_as_percent_of_the_mean_size": 1.2, "mean_absolute_difference_in_changes_between_members_as_percent_of_their_mean_size": 5.7}, "CCSD(T) against ωB97M-V": {"on_each_member's_sign": {"agree": 20, "disagree": 0}, "on_each_pair's_order": {"agree": 176, "disagree": 0, "too_close_to_tell": 14}, "mean_difference": -0.019, "mean_absolute_difference_as_percent_of_the_mean_size": 0.8, "mean_absolute_difference_in_changes_between_members_as_percent_of_their_mean_size": 3.1}}}]}